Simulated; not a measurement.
{"formula": "Mg3Ag2Ga9", "space_group": "Immm", "property": "Bader charges", "method": {"name": "r²SCAN, with Bader's analysis of the density", "program": "our DFT code", "known_error": "In our tests on over 100 crystals, our DFT code's and VASP's mean charges of an element differed by 0.01 e in the median, and by about 0.3 e at most, in perchlorates, where our DFT code's match a calculation with all the electrons."}, "notes": ["Sites are numbered by element in the order of the structure's list, and are given only where an element's atoms differ by 0.05 e or more.", "A Bader charge is not an oxidation state: in a salt it's usually smaller, and in an alloy it also counts how the atoms share the space.", "Our own script averages the atoms' charges, and gives any maximum of the density on a bond between two like atoms of a non-metal or metalloid to those atoms.", "Electrons between the atoms, as in an electride, count as an atom's unless the density has a maximum there."], "structure": {"cell": {"a": 4.223, "b": 9.785, "c": 12.225}, "sites": [["Mg", "2a", 0, 0, 0], ["Mg", "4i", 0, 0, 0.2959], ["Ag", "4h", 0, 0.1725, 0.5], ["Ga", "2d", 0.5, 0, 0.5], ["Ga", "8l", 0, 0.2847, 0.1465], ["Ga", "8l", 0, 0.3729, 0.3485]], "relaxed_in": "r²SCAN", "starting_structure": "a calculated one from the Alexandria database"}, "values": {"mean_charges_e": {"Mg": 1.57, "Ag": -0.53, "Ga": -0.4}, "charges_of_unlike_sites_e": {"Ga1": -0.15, "Ga2": -0.27, "Ga3": -0.6}, "mean_basin_volumes_Å3": {"Mg": 7.3, "Ag": 20.7, "Ga": 21.0}}, "ground_state": {"method": "r²SCAN", "program": "our DFT code", "energy_above_hull_meV_per_atom": 46, "magnetic_order": "none"}, "run_times": {"this_property": ["Our DFT code, r²SCAN single point with Bader charges (14 atoms, 375 k-points): 18 s on 16 vCPUs (AMD EPYC)."]}}